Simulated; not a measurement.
{"formula": "Sr6Bi2O11", "space_group": "P1", "property": "dielectric response", "method": {"name": "r²SCAN perturbation theory, at 0 K", "program": "dft", "known_error": "In our tests of r²SCAN on salts of Pb or Bi, without spin–orbit coupling, the static permittivity was typically 17% from the measured one and up to 68% (12 crystals), and no electronic permittivity under 10 was compared with a measurement."}, "notes": ["r²SCAN can greatly overstate the polar distortion of a salt of Pb or Bi, and the frequencies and the static permittivity may then be well off.", "The indices and the reflectance, at normal incidence, hold well below the gap and above the vibrations, and the polarisability is by Clausius and Mossotti's relation. A single permittivity is a mean over directions, and the single index and the reflectance follow from the mean electronic permittivity. The principal indices are listed lowest first, and the birefringence is their spread.", "Tensors have x along a and y in the plane of a and b, and a Born tensor is that of the atom at its site's listed position, with a row for each direction of the field. An element's sites are numbered in the structure's order.", "The listed frequencies are harmonic, at Γ and transverse, with each degenerate set given once. Stability away from Γ wasn't calculated.", "The static permittivity is for a cell that keeps its shape, so it leaves out any part from a piezoelectric strain.", "The remaining notes are on the crystal's structure and ground state.", "The gap in r²SCAN is typically 20 to 30% too narrow, by our tests."], "values": {"static_permittivity": 12.9, "electronic_permittivity": 3.85, "ionic_permittivity": 9.06, "refractive_index": 1.96, "principal_refractive_indices": [1.942, 1.957, 1.986], "birefringence": 0.044, "reflectance_below_the_gap": 0.105, "electronic_polarisability_Å3_per_formula_unit": 36.0, "static_permittivity_tensor": [[12.6, 0.3, 0.1], [0.3, 13.8, -0.6], [0.1, -0.6, 12.4]], "electronic_permittivity_tensor": [[3.78, 0.03, -0.01], [0.03, 3.85, -0.05], [-0.01, -0.05, 3.92]], "born_charges_e": [{"site": "Sr1", "mean": 2.68, "tensor": [[2.59, -0.01, -0.27], [0.2, 2.68, 0.17], [0.26, 0.01, 2.78]]}, {"site": "Sr2", "mean": 2.46, "tensor": [[2.6, 0.06, 0.03], [-0.04, 2.45, 0.02], [-0.12, 0.06, 2.32]]}, {"site": "Sr3", "mean": 2.46, "tensor": [[2.61, -0.02, -0.11], [0.07, 2.43, 0], [-0.17, -0.17, 2.33]]}, {"site": "Sr4", "mean": 2.68, "tensor": [[2.6, -0.03, 0.25], [-0.23, 2.68, 0.18], [-0.26, 0.02, 2.77]]}, {"site": "Sr5", "mean": 2.4, "tensor": [[2.11, -0.22, -0.33], [-0.2, 2.38, -0.06], [-0.21, -0.14, 2.72]]}, {"site": "Sr6", "mean": 2.42, "tensor": [[2.45, -0.01, -0.11], [-0.03, 1.95, 0.25], [-0.03, 0.15, 2.86]]}, {"site": "Sr7", "mean": 2.72, "tensor": [[2.72, 0.15, -0.06], [-0.12, 2.57, -0.33], [-0.16, 0.21, 2.88]]}, {"site": "Sr8", "mean": 2.43, "tensor": [[2.49, -0.03, -0.06], [0.08, 2.5, 0.03], [0.08, 0.18, 2.31]]}, {"site": "Sr9", "mean": 2.44, "tensor": [[2.53, 0.05, 0.05], [-0.08, 2.48, 0.06], [-0.09, 0.18, 2.3]]}, {"site": "Sr10", "mean": 2.72, "tensor": [[2.6, -0.08, -0.3], [0.19, 2.68, 0.05], [0.16, -0.21, 2.88]]}, {"site": "Sr11", "mean": 2.42, "tensor": [[2.09, 0.22, 0.26], [0.23, 2.33, -0.25], [0.17, -0.09, 2.84]]}, {"site": "Sr12", "mean": 2.39, "tensor": [[2.09, 0.22, 0.3], [0.2, 2.39, -0.05], [0.18, -0.14, 2.71]]}, {"site": "Bi1", "mean": 3.81, "tensor": [[4.11, 0.3, 0.07], [0.31, 3.76, 0.02], [-0.1, -0.05, 3.58]]}, {"site": "Bi2", "mean": 4.29, "tensor": [[4.25, 0.11, 0.01], [-0.02, 4.32, 0.02], [-0.14, -0.03, 4.31]]}, {"site": "Bi3", "mean": 3.79, "tensor": [[3.58, 0, 0], [0.01, 4.3, 0.09], [0, 0.24, 3.49]]}, {"site": "Bi4", "mean": 4.29, "tensor": [[4.26, -0.06, 0.07], [0.06, 4.32, -0.01], [0.2, -0.1, 4.3]]}, {"site": "O1", "mean": -2.05, "tensor": [[-2.25, 0.01, 0.01], [0, -1.97, -0.08], [0, -0.08, -1.93]]}, {"site": "O2", "mean": -2.2, "tensor": [[-2.4, 0.3, -0.41], [0.3, -1.89, 0.14], [-0.35, 0.13, -2.3]]}, {"site": "O3", "mean": -2.19, "tensor": [[-1.87, 0.16, 0.13], [0.13, -2.5, -0.52], [0.04, -0.41, -2.2]]}, {"site": "O4", "mean": -2.12, "tensor": [[-2.39, -0.25, 0.29], [-0.21, -1.83, 0.16], [0.26, 0.18, -2.13]]}, {"site": "O5", "mean": -2.17, "tensor": [[-2.2, 0.33, -0.38], [0.35, -2.13, 0.27], [-0.3, 0.15, -2.17]]}, {"site": "O6", "mean": -1.97, "tensor": [[-1.59, -0.05, 0.04], [-0.11, -2.04, -0.39], [0.05, -0.54, -2.3]]}, {"site": "O7", "mean": -2.08, "tensor": [[-2.32, -0.39, 0.11], [-0.41, -1.88, 0.43], [0.2, 0.37, -2.03]]}, {"site": "O8", "mean": -1.99, "tensor": [[-1.99, 0.12, -0.33], [0.19, -1.65, 0.26], [-0.43, 0.31, -2.33]]}, {"site": "O9", "mean": -2.22, "tensor": [[-2.25, -0.33, 0.23], [-0.43, -2.16, 0.37], [0.29, 0.42, -2.27]]}, {"site": "O10", "mean": -2.19, "tensor": [[-2.26, -0.39, 0.37], [-0.45, -2.17, 0.3], [0.33, 0.29, -2.12]]}, {"site": "O11", "mean": -1.9, "tensor": [[-1.83, 0.12, -0.25], [0.19, -1.74, 0.03], [-0.4, 0.01, -2.11]]}, {"site": "O12", "mean": -2.08, "tensor": [[-1.69, 0.01, -0.23], [0, -2.61, -0.33], [-0.2, -0.32, -1.95]]}, {"site": "O13", "mean": -2.24, "tensor": [[-2.26, 0.29, -0.26], [0.42, -2.17, 0.4], [-0.3, 0.44, -2.3]]}, {"site": "O14", "mean": -1.89, "tensor": [[-1.83, -0.12, 0.25], [-0.19, -1.72, 0.03], [0.39, 0, -2.1]]}, {"site": "O15", "mean": -2.17, "tensor": [[-1.89, 0.18, 0.05], [0.12, -2.39, -0.46], [-0.04, -0.39, -2.25]]}, {"site": "O16", "mean": -2.24, "tensor": [[-2.53, -0.32, 0.46], [-0.25, -1.89, 0.26], [0.44, 0.24, -2.3]]}, {"site": "O17", "mean": -2.15, "tensor": [[-2.4, 0.23, -0.3], [0.2, -1.84, 0.21], [-0.29, 0.19, -2.19]]}, {"site": "O18", "mean": -2.05, "tensor": [[-2.02, 0.15, 0.03], [0.15, -2.19, 0.02], [0.07, 0.03, -1.94]]}, {"site": "O19", "mean": -2.16, "tensor": [[-1.8, -0.12, -0.13], [-0.09, -2.47, -0.37], [-0.1, -0.35, -2.21]]}, {"site": "O20", "mean": -2.08, "tensor": [[-2.33, -0.4, 0.39], [-0.39, -1.87, -0.09], [0.42, -0.02, -2.04]]}, {"site": "O21", "mean": -2.08, "tensor": [[-1.7, -0.01, 0.23], [0.01, -2.59, -0.33], [0.2, -0.34, -1.96]]}, {"site": "O22", "mean": -2.19, "tensor": [[-1.84, -0.15, -0.09], [-0.15, -2.52, -0.53], [-0.04, -0.42, -2.22]]}], "infrared_active_frequencies_cm-1": [40, 42, 47, 49, 72, 75, 82, 85, 86, 90, 92, 100, 103, 104, 107, 110, 114, 119, 120, 125, 126, 130, 131, 132, 134, 135, 139, 142, 143, 144, 147, 150, 152, 154, 157, 159, 160, 161, 163, 166, 169, 171, 172, 176, 177, 183, 184, 187, 188, 194, 196, 201, 205, 211, 219, 220, 223, 234, 244, 246, 249, 252, 259, 260, 264, 269, 273, 278, 281, 289, 291, 293, 302, 303, 310, 314, 337, 339, 344, 346, 351, 351, 355, 356, 387, 388, 393, 426, 428, 454, 464, 466, 466, 473, 483, 495, 508, 518, 519, 529, 540, 542, 543, 566, 606, 610, 617, 620, 625, 630, 636], "permittivity_that_each_adds": [0.01, 0.0, 0.02, 0.0, 0.03, 0.06, 0.02, 0.03, 0.02, 0.03, 0.03, 0.13, 0.05, 0.01, 0.11, 0.08, 0.03, 0.02, 0.2, 0.25, 0.14, 0.12, 0.17, 0.06, 0.28, 0.09, 0.07, 0.01, 0.02, 0.32, 0.17, 0.05, 0.1, 0.09, 0.07, 0.04, 0.09, 0.14, 0.24, 0.05, 0.11, 0.16, 0.15, 0.03, 0.15, 0.11, 0.12, 0.18, 0.01, 0.09, 0.02, 0.01, 0.01, 0.01, 0.01, 0.01, 0.01, 0.01, 0.08, 0.11, 0.14, 0.02, 0.01, 0.0, 0.2, 0.28, 0.02, 0.08, 1.09, 0.26, 0.25, 0.22, 0.45, 0.08, 0.17, 0.06, 0.0, 0.02, 0.01, 0.01, 0.01, 0.04, 0.05, 0.02, 0.0, 0.0, 0.0, 0.01, 0.0, 0.0, 0.0, 0.03, 0.01, 0.02, 0.07, 0.0, 0.06, 0.15, 0.02, 0.1, 0.05, 0.02, 0.04, 0.1, 0.0, 0.0, 0.0, 0.01, 0.01, 0.01, 0.0], "other_optical_frequencies_cm-1": [], "highest_polar_longitudinal_frequency_cm-1": 641}, "structure": {"cell": {"a": 6.062, "b": 6.078, "c": 19.614, "alpha": 81.72, "beta": 82.38, "gamma": 60.26}, "sites": [["Sr", "1a", 0, 0, 0], ["Sr", "1a", 0.0226, 0.0851, 0.8166], ["Sr", "1a", 0.1755, 0.2592, 0.4023], ["Sr", "1a", 0.2254, 0.3612, 0.2188], ["Sr", "1a", 0.3082, 0.315, 0.0292], ["Sr", "1a", 0.3824, 0.4451, 0.6904], ["Sr", "1a", 0.4676, 0.5898, 0.5008], ["Sr", "1a", 0.5226, 0.6326, 0.3185], ["Sr", "1a", 0.6603, 0.7204, 0.9012], ["Sr", "1a", 0.6848, 0.801, 0.7186], ["Sr", "1a", 0.8238, 0.8909, 0.5278], ["Sr", "1a", 0.8713, 0.0465, 0.1902], ["Bi", "1a", 0.0212, 0.2485, 0.6094], ["Bi", "1a", 0.3383, 0.4038, 0.8598], ["Bi", "1a", 0.675, 0.6806, 0.1094], ["Bi", "1a", 0.8461, 0.9556, 0.3592], ["O", "1a", 0.0214, 0.6814, 0.1095], ["O", "1a", 0.0381, 0.526, 0.7933], ["O", "1a", 0.0817, 0.678, 0.9272], ["O", "1a", 0.0919, 0.0686, 0.295], ["O", "1a", 0.1524, 0.6894, 0.4186], ["O", "1a", 0.1639, 0.053, 0.5247], ["O", "1a", 0.1839, 0.4853, 0.5822], ["O", "1a", 0.2193, 0.1048, 0.6949], ["O", "1a", 0.231, 0.1444, 0.9131], ["O", "1a", 0.44, 0.6613, 0.8019], ["O", "1a", 0.4773, 0.8223, 0.0237], ["O", "1a", 0.5106, 0.0535, 0.1376], ["O", "1a", 0.5295, 0.212, 0.3041], ["O", "1a", 0.546, 0.5383, 0.1953], ["O", "1a", 0.5988, 0.1208, 0.7951], ["O", "1a", 0.6114, 0.8392, 0.4236], ["O", "1a", 0.6348, 0.2925, 0.9268], ["O", "1a", 0.6765, 0.5943, 0.6102], ["O", "1a", 0.7474, 0.2476, 0.4244], ["O", "1a", 0.7833, 0.0866, 0.635], ["O", "1a", 0.9076, 0.3078, 0.0813], ["O", "1a", 0.9231, 0.6827, 0.291]], "relaxed_in": "r²SCAN", "starting_structure": "a guess, made by putting other elements into another crystal's structure, and relaxing or resizing it with learned potentials"}, "ground_state": {"method": "r²SCAN", "program": "dft", "energy_above_hull_meV_per_atom": 0, "magnetic_order": "none"}, "notes_on_the_results": {"notes": ["Of the 9.06 that the ions add to the mean permittivity, 1.09 comes from the vibration at 281 cm⁻¹ (kinetic energy 85% O and 13% Bi). The lowest vibration that adds 0.1 or more is at 100 cm⁻¹ (68% Sr and 24% Bi), and adds 0.13. The polar vibrations' mean frequency, weighted by what each adds and taken over inverse squares, is 175 cm⁻¹. That leaves out those under 75 cm⁻¹, which together add only 0.07.", "The lowest optical vibration's kinetic energy is 50% Sr, 35% Bi and 16% O, and the highest one's 91% O."]}, "run_times": {"this_property": ["r²SCAN DFPT Γ-point phonons, permittivity and Born charges with their ground state (38 atoms, 30 k-points, further k-points of its own for the field's response): 15 min on 16 vCPUs (Intel Xeon)."]}}